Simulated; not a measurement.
{"formula": "Y5ScN6", "space_group": "C2/m", "property": "point defect", "of": {"defect": "N vacancy", "site": ["N", "8j", 0.2443, 0.3375, 0.7455]}, "method": {"name": "DD-RSH-CAM supercell at one k-point, with the atoms held where r²SCAN left them after a search in PBEsol, and corrected for its size", "program": "VASP 6.6.1, with our DFT code for the band gap and the permittivities, our DFT code for the step to the valence-band top, and pydefect 0.10.1 for the correction", "known_error": "Seven anion vacancies' levels were 0.2 eV from measured ones on average. Any check of this hybrid's levels against measurement, here or in the notes, used r²SCAN's step from the supercell's highest filled level to the valence-band top. None was repeated with the hybrid's own step, which is used here. That step is calculated in our DFT code, and is taken to be the same in VASP."}, "caution": "Some of these results are doubtful; see the notes after them.", "values": {"host_band_gap_eV": 1.07, "stable_charges": null, "transition_levels": [{"charges": "+3/+2", "above_valence_band_eV": 0.35, "below_conduction_band_eV": 0.72}, {"charges": "+2/+1", "above_valence_band_eV": null, "below_conduction_band_eV": null}, {"charges": "+1/0", "above_valence_band_eV": null, "below_conduction_band_eV": null}]}, "structure": {"cell": {"a": 5.923, "b": 10.26, "c": 5.92, "beta": 109.47}, "sites": [["Y", "2a", 0, 0, 0], ["Y", "4g", 0, 0.335, 0], ["Y", "4h", 0, 0.1669, 0.5], ["Sc", "2d", 0, 0.5, 0.5], ["N", "4i", 0.2568, 0, 0.7452], ["N", "8j", 0.2443, 0.3375, 0.7455]], "relaxed_in": "r²SCAN", "starting_structure": "a calculated one from the Alexandria database"}, "ground_state": {"method": "r²SCAN", "program": "our DFT code", "energy_above_hull_meV_per_atom": 35, "magnetic_order": "none"}, "notes_on_the_results": {"notes": ["Charges from +3 to +1 were calculated, in a supercell of 60 atoms whose images lie 9.7 Å apart. There, at one mean-value k-point, away from Γ, VASP relaxed six defect structures with PBEsol, and then, with r²SCAN, the best at each charge that the defect held. A relaxation stops, often at its first step in the second functional, once it is predicted to gain under 4 meV more in the first or 8 meV in the second, and that gain is counted. One that runs out of steps may have up to 50 meV left. The size correction (after Kumagai and Oba) uses a static permittivity of 94 to 135 by axis. Of two sites it is on the one that is lowest at a charge of +3, by 0.11 eV in PBEsol. Its other charges were started only there, and on another site its levels may differ.", "VASP then ran DD-RSH-CAM on three of the defect's structures and on the perfect cell, with the atoms held. Those are the states that were stable in r²SCAN or might become so, and the hybrid hasn't tested any other charge. The valence-band top is the perfect cell's highest level, moved by DD-RSH-CAM's own step from its k-point to the true top, and the gap of 1.1 eV is DD-RSH-CAM's by our DFT code. The step from the perfect cell's highest filled level to the valence-band top is 0.44 eV, by two DD-RSH-CAM runs in our DFT code on r²SCAN's structures: the perfect supercell at its one k-point, and the crystal's own cell on a k-mesh. Having only one k-point shifts that level, usually downwards through the exact exchange, and counting the step from it cancels that error. DD-RSH-CAM's share of exact exchange falls from 100% at short range to 10% at long range, which is the inverse of the crystal's electronic permittivity, and is half way between at 0.3 Å.", "As the Fermi level rises through the gap, the defect's charge seems to go from +3 to +2, then +1, then 0. (+3/+2) lies 0.35 eV above the valence-band top and 0.72 eV below the conduction-band bottom. (+2/+1) isn't settled: at a charge of +1, a further electron may well be held like the one before it, but this method can't show by how much. (+1/0) isn't settled: at a charge of +1, a further electron may well be held like the one before it, but this method can't show by how much. It isn't known whether the defect can turn negative.", "Counting from the valence-band top, the study from r²SCAN's energies, in HSE06's gap of 1.1 eV, has (+3/+2) at 0.39 eV; (+2/+1) not settled; (+1/0) not settled. That puts (+3/+2) 0.68 eV below HSE06's conduction-band bottom. Not all of that study's levels are settled.", "At a charge of +3, its nearest Sc (at first 2.36 Å away) moves about 0.25 Å outwards, and its 5 nearest Y (at first 2.41 to 2.49 Å away) move about 0.2 Å outwards. At a charge of +2, with one unpaired electron and 80% of the atoms' spin on five Y and one Sc, its nearest Sc (at first 2.36 Å away) moves about 0.2 Å outwards, and its 5 nearest Y (at first 2.41 to 2.49 Å away) move about 0.1 Å outwards.", "These further numbers aren't settled. By DD-RSH-CAM's own states, at +3, +2 and +1, (+2/+1) lies 0.24 eV inside the conduction band.", "The remaining notes are on the crystal's structure and ground state.", "At its size, the gap in r²SCAN is typically 20 to 40% too narrow, by our tests, and can be under half the real one."]}, "run_times": {"this_property": ["Our DFT code, r²SCAN DFPT permittivity and Born charges with their ground state (12 atoms, 135 k-points, 525-point k-mesh for the density and further k-points of its own for the field's response): 82 s on 16 vCPUs (AMD EPYC).", "Our DFT code, RPA@r²SCAN dielectric matrix at one q-point with its ground state (12 atoms, 3 k-points, 707 empty bands, 150 eV screening cutoff): 7 s on 16 vCPUs (AMD EPYC).", "Our DFT code, DD-RSH-CAM single point (12 atoms, 100 k-points): 71 s on 16 vCPUs (AMD EPYC).", "Our DFT code, DD-RSH-CAM's screened stand-in single point with band energies (12 atoms, 100 k-points, bands at 5 k-points): 1.9 min on 16 vCPUs (AMD EPYC).", "Our DFT code, r²SCAN single point (12 atoms, 4×4×4 k-mesh): 7 s on 4 vCPUs (AMD EPYC).", "Our DFT code, HSE06 single point with band energies (12 atoms, 100 k-points, bands at 5 k-points): 63 s on 16 vCPUs (AMD EPYC).", "Our DFT code, r²SCAN single point with band energies (12 atoms, 5×5×5 k-mesh, bands at 4 k-points): 13 s on 4 vCPUs (AMD EPYC).", "Our DFT code, r²SCAN DFPT Γ-point phonons, permittivity and Born charges with their ground state (12 atoms, 135 k-points, 525-point k-mesh for the density and further k-points of its own for the field's response): 1.7 min on 16 vCPUs (AMD EPYC).", "pydefect, finite-size charge corrections, 12 runs: 2 to 3 s each on 4 vCPUs, summing to 29 s.", "Our DFT code, DD-RSH-CAM single point of the perfect supercell for the step to the valence-band top (60 atoms, 1 k-point): 21 s on 16 vCPUs (Intel Xeon).", "Our DFT code, DD-RSH-CAM single point with band edges for the step to the valence-band top (12 atoms, 125 k-points): 66 s on 16 vCPUs (Intel Xeon).", "Its runs, timed or not, include those on the perfect crystal, and the semilocal search for the defect's structures."]}}